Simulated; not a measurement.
{"formula": "CdGa2S4", "space_group": "I-4", "property": "an insulator's gap by GW with its levels iterated, and r²SCAN's screening held", "method": {"name": "evGW₀, starting from the crystal as relaxed in r²SCAN", "program": "VASP 6.6.1; our DFT code", "as_run": ["evGW₀, by VASP on top of our DFT code's G₀W₀, on the structure that r²SCAN relaxed in our DFT code, without spin–orbit coupling or phonons. The levels in G are iterated, while the orbitals and the screening stay r²SCAN's."], "by_quantity": ["band gap, least direct gap: evGW₀"], "in_general": "The quasiparticle levels are put back into the Green's function until they reproduce themselves, while the orbitals and the screening stay r²SCAN's. That suits s and p semiconductors, and fails where r²SCAN's bands are poor. Spin–orbit coupling and phonons are left out. On nine simple solids it missed measured gaps, with phonons' effect removed, by 0.1 eV on average and 0.4 at worst. Our DFT code calculates the first step and VASP the further cycles. Our own scripts extrapolate the first step in plane waves and k-points, add the cycles' change, and interpolate onto denser bands."}, "notes": ["evGW₀, by VASP on top of our DFT code's G₀W₀, on the structure that r²SCAN relaxed in our DFT code, without spin–orbit coupling or phonons. The levels in G are iterated, while the orbitals and the screening stay r²SCAN's."], "caution": "Some of these results are doubtful; see the notes after them.", "structure": {"cell": {"a": 5.6, "c": 10.198}, "sites": [["Cd", "2a", 0, 0, 0], ["Ga", "2b", 0, 0, 0.5], ["Ga", "2c", 0, 0.5, 0.25], ["S", "8g", 0.2332, 0.2271, 0.6354]], "relaxed_in": "r²SCAN", "starting_structure": "a measured one from the Crystallography Open Database"}, "values": {"band_gap_by_evGW₀_in_eV": 3.88, "least_direct_gap_by_evGW₀_in_eV": 3.88}, "notes_on_the_results": {"notes": ["Band gap by evGW₀: 3.88 eV, direct, at Γ. Other k-points, in another valley or along a flat band, lie so near an edge in energy that whether the gap is direct is too close to tell. Taken at face value, the valence band is 0.03 eV lower at a point near k = (0.17, 0, 0.33) than at Γ. Here k is in the reciprocal axes of the conventional cell.", "Between the two edge states r²SCAN gives a gap of 2.72 eV, one step of GW from it gives 3.71 and evGW₀ gives 3.88.", "One step keeps only the share Z of the correction, 0.77 at the top and 0.81 at the bottom, and iterating the levels restores part of the rest.", "Convergence: the first step is our DFT code's, extrapolated in its k-mesh and basis, with a remainder that is fitted to higher cutoffs in small cells. What the cycles add to it is VASP's, on 16 k-points with the screening cut off at 100 eV. The numerical error is about ±0.09 eV, its largest part from the first step's extrapolations."], "on_the_method": {"caveats": ["The numerical error is about ±0.09 eV, its largest part from the first step's extrapolations."], "uncertainty_of_the_calculation": {"band gap": "0.09 eV"}}}, "run_times": {"this_calculation": ["Our DFT code, G₀W₀@r²SCAN quasiparticle energies with their ground state, 6 runs (7 atoms): from 9 s (4 k-points, 398 bands, 100 eV screening cutoff) to 49 s (4 k-points, 1,565 bands, 260 eV screening cutoff) on 4 vCPUs (AMD EPYC), summing to 2.3 min.", "Our DFT code, r²SCAN single point with band energies (7 atoms, 4×4×4 k-mesh, bands at 4 k-points): 10 s on 4 vCPUs (AMD EPYC)."]}}